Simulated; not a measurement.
{"formula": "Rb2CeAcS4", "space_group": "P2/m", "property": "electric field gradients and quadrupole couplings", "method": {"name": "r²SCAN+rVV10", "program": "dft", "known_error": "In our tests on 74 crystals, none a known magnet or with a U, 83 quadrupole couplings lay typically 10% from the measured ones, but small ones can be far off, and in four salts with nearly degenerate d orbitals Fe's Mössbauer splittings were mostly 1.6 to 3 times too large."}, "notes": ["The gradients are for atoms at rest. Vzz is the tensor's principal value of largest size. A coupling is the size of eQVzz/h, for the isotope's tabulated quadrupole moment Q (Stone, IAEA, INDC(NDS)-0833, 2021). A site's number counts its element's sites in the structure's order.", "Spin–orbit coupling is left out, which can move the gradients at and beside Ce. In our tests it moved some heavy elements' by next to nothing, and Bi's in Bi₂Se₃ by over half.", "We haven't compared a gradient at Ac with measurement, so the known error doesn't cover it.", "The gradients are those of the magnetic state, whose order, uneven filling of the orbitals or slight distortion can give a site a gradient or an asymmetry that the structure's symmetry forbids. Where it makes a site's atoms differ, the largest is given. An NQR line leaves out the hyperfine field of that order, which would split it.", "The remaining notes are on the crystal's structure and ground state.", "r²SCAN leaves the 4f electron of trivalent Ce at the Fermi level, which can make an insulator a metal. A partly filled 4f shell has several states in r²SCAN, and a calculation can end in one that is up to 0.1 eV per atom above the lowest.", "r²SCAN+rVV10 can choose the wrong magnetic order, or give one to a crystal that really has none."], "caution": "The crystal's structure or ground state is in some doubt; see the notes after the results.", "structure": {"cell": {"a": 7.52, "b": 4.341, "c": 8.014, "beta": 108.22}, "sites": [["Rb", "1a", 0, 0, 0], ["Rb", "1e", 0.5, 0.5, 0], ["Ce", "1f", 0, 0.5, 0.5], ["Ac", "1g", 0.5, 0, 0.5], ["S", "2m", 0.2248, 0, 0.7006], ["S", "2n", 0.2556, 0.5, 0.2948]], "relaxed_in": "r²SCAN+rVV10", "starting_structure": "a calculated one from the Alexandria database"}, "values": {"sites": {"Rb1": {"Vzz_1e21_V_per_m2": -4.59, "asymmetry": 0.2, "Vzz_axis": "at 44° to its shortest bond (to S)", "isotope": "87Rb", "quadrupole_coupling_size_MHz": 14.8, "highest_NQR_line_MHz": 7.47}, "Rb2": {"Vzz_1e21_V_per_m2": -3.71, "asymmetry": 0.21, "Vzz_axis": "at 46° to its shortest bond (to S)", "isotope": "87Rb", "quadrupole_coupling_size_MHz": 12.0, "highest_NQR_line_MHz": 6.04}, "Ce": {"Vzz_1e21_V_per_m2": null}, "Ac": {"Vzz_1e21_V_per_m2": 16.8, "asymmetry": 0.31}, "S1": {"Vzz_1e21_V_per_m2": -0.98, "asymmetry": 0.17, "isotope": "33S", "quadrupole_coupling_size_MHz": 1.65, "highest_NQR_line_MHz": 0.827}, "S2": {"Vzz_1e21_V_per_m2": 0.98, "asymmetry": 0.73, "isotope": "33S", "quadrupole_coupling_size_MHz": 1.65, "highest_NQR_line_MHz": 0.895}}}, "ground_state": {"method": "r²SCAN+rVV10", "program": "dft", "energy_above_hull_meV_per_atom": 7, "magnetic_order": "ferromagnetic", "kind_of_order_is_decided_in_this_method": false}, "notes_on_the_results": {"notes": ["In 10²¹ V/m², Vzz comes out as +4.91 (asymmetry 0.07) at Ce. That isn't given as a value, since the f shell may be partly filled, and this calculation can't be relied on for which of its orbitals are filled.", "The remaining notes are on the crystal's structure and ground state.", "The magnetic order is undecided, since the lowest states are too close to rank with confidence.", "The gap depends on the order: in r²SCAN+rVV10 and on the same k-points, another state, with opposed spins and no net moment, has a gap that is 0.10 eV wider.", "Beside the open 4f shell of trivalent Ce, the gap in r²SCAN+rVV10 usually opens at the 4f levels, and one of this size was typically a third of HSE06's in our tests."]}, "run_times": {"this_property": ["r²SCAN+rVV10 single point with electric field gradients (8 atoms, 168 k-points, spin-polarised): 68 s on 16 vCPUs (Intel Xeon)."]}}